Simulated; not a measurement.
{"formula": "CaPdZn3", "space_group": "Cmcm", "property": "electric field gradients and quadrupole couplings", "method": {"name": "r²SCAN", "program": "our DFT code", "known_error": "In our tests on 74 crystals, 83 quadrupole couplings of various elements lay typically 10% from the measured ones, and within 25% four times in five, though small ones can be far off."}, "notes": ["The gradients are for atoms at rest. Vzz is the tensor's principal value of largest size. A coupling is the size of eQVzz/h, for the isotope's tabulated quadrupole moment Q (Stone, IAEA, INDC(NDS)-0833, 2021). A site's number counts its element's sites in the structure's order.", "The gradient at Pd is what is left of large parts that cancel. In our repeats of gradients over 0.3 × 10²¹ V/m² that passed our other checks, our DFT code's and VASP's sizes differed by over a quarter at 3 of 36 sites of Pd and 12 of 55 of Pt."], "caution": "Some of these results are doubtful; see the notes after them.", "values": {"sites": {"Ca": {"Vzz_1e21_V_per_m2": -2.52, "asymmetry": 0.16, "isotope": "43Ca", "quadrupole_coupling_size_MHz": 2.48, "highest_NQR_line_MHz": 0.53}, "Pd": {"Vzz_1e21_V_per_m2": -9.75, "asymmetry": 0.41, "isotope": "105Pd", "quadrupole_coupling_size_MHz": 156, "highest_NQR_line_MHz": 45.3}, "Zn1": {"Vzz_1e21_V_per_m2": -5.52, "asymmetry": 0.02, "Vzz_axis": "along b", "isotope": "67Zn", "quadrupole_coupling_size_MHz": 16.3, "highest_NQR_line_MHz": 4.88}, "Zn2": {"Vzz_1e21_V_per_m2": -6.67, "asymmetry": 0.11, "Vzz_axis": "towards a neighbouring Zn", "isotope": "67Zn", "quadrupole_coupling_size_MHz": 19.7, "highest_NQR_line_MHz": 5.89}}}, "structure": {"cell": {"a": 5.68, "b": 11.95, "c": 5.401}, "sites": [["Ca", "4c", 0, 0.3958, 0.25], ["Pd", "4a", 0, 0, 0], ["Zn", "4c", 0, 0.8121, 0.25], ["Zn", "8g", 0.2375, 0.1447, 0.25]], "relaxed_in": "r²SCAN", "starting_structure": "a calculated one from the Alexandria database"}, "ground_state": {"method": "r²SCAN", "program": "our DFT code", "energy_above_hull_meV_per_atom": 94, "magnetic_order": "none"}, "notes_on_the_results": {"notes": ["At Ca and Pd, a coarser mesh of k-points may change the gradient by up to a quarter, or by 0.04 × 10²¹ V/m² where it is small."]}, "run_times": {"this_property": ["Our DFT code, r²SCAN single point with electric field gradients, 2 runs (10 atoms): 8 s (1,024 k-points) and 26 s (2,200 k-points) on 16 vCPUs."]}}